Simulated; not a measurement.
{"formula": "Na2Mn2OSe2", "space_group": "I4/mmm", "property": "Bader charges", "method": {"name": "r²SCAN, with Bader's analysis of the density", "program": "our DFT code", "known_error": "In our tests on over 100 crystals, our DFT code's and VASP's mean charges of an element differed by 0.01 e in the median, and by about 0.3 e at most, in perchlorates, where our DFT code's match a calculation with all the electrons."}, "notes": ["A Bader charge is not an oxidation state: in a salt it's usually smaller, and in an alloy it also counts how the atoms share the space.", "Our own script averages the atoms' charges, and gives any maximum of the density on a bond between two like atoms of a non-metal or metalloid to those atoms.", "The remaining notes are on the crystal's structure and ground state.", "r²SCAN can choose the wrong magnetic order, or give one to a crystal that really has none."], "caution": "The crystal's structure or ground state is in some doubt; see the notes after the results.", "values": {"mean_charges_e": {"Na": 0.85, "Mn": 1.25, "O": -1.43, "Se": -1.39}, "mean_basin_volumes_Å3": {"Na": 9.3, "Mn": 11.3, "O": 13.0, "Se": 37.2}}, "structure": {"cell": {"a": 4.169, "c": 14.813}, "sites": [["Na", "4e", 0, 0, 0.1718], ["Mn", "4c", 0, 0.5, 0], ["O", "2a", 0, 0, 0], ["Se", "4e", 0, 0, 0.3723]], "relaxed_in": "r²SCAN", "starting_structure": "a calculated one from the Alexandria database"}, "ground_state": {"method": "r²SCAN", "program": "our DFT code", "energy_above_hull_meV_per_atom": 9, "magnetic_order": "antiferromagnetic"}, "notes_on_the_results": {"notes": ["The remaining notes are on the crystal's structure and ground state.", "Without a U, the gap in r²SCAN of a compound with moments on an open d shell can be several times too narrow."]}, "run_times": {"this_property": ["Our DFT code, r²SCAN single point with Bader charges (7 atoms, 400 k-points, spin-polarised): 73 s on 4 vCPUs (Intel Xeon)."]}}